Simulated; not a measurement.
{"formula": "C9H13FN6O3", "space_group": "P-1", "property": "band gap", "method": {"name": "HSE06, without phonons or spin–orbit coupling, but for the values that name the coupling", "program": "dft", "known_error": "In our tests on crystals of molecules or rare-gas atoms, HSE06's gap was 2 to 4.6 eV narrower than our G₀W₀'s and 3.8 narrower than one measured band gap, though 0.3 above one edge of absorption."}, "notes": ["HSE06's band edges were sought on its k-mesh, at points where the ground state's bands lie at or near their edges, and where its own levels pointed to a narrower gap. So a place that symmetry doesn't fix is usually taken from those bands, and is only rough.", "Coordinates of k are in the reciprocal axes of the conventional cell."], "structure": {"cell": {"a": 5.032, "b": 9.042, "c": 12.291, "alpha": 95.82, "beta": 94.97, "gamma": 94.61}, "sites": [["C", "2i", 0.0657, 0.0434, 0.2763], ["C", "2i", 0.0671, 0.4011, 0.6124], ["C", "2i", 0.1553, 0.6947, 0.368], ["C", "2i", 0.1531, 0.5437, 0.1946], ["C", "2i", 0.1593, 0.5198, 0.6891], ["C", "2i", 0.1773, 0.0142, 0.1814], ["C", "2i", 0.1727, 0.0412, 0.704], ["C", "2i", 0.1795, 0.1751, 0.8766], ["C", "2i", 0.3852, 0.6271, 0.6686], ["H", "2i", 0.1359, 0.8752, 0.0327], ["H", "2i", 0.1581, 0.3797, 0.5365], ["H", "2i", 0.2096, 0.4324, 0.0472], ["H", "2i", 0.2016, 0.7213, 0.8751], ["H", "2i", 0.2066, 0.9333, 0.5515], ["H", "2i", 0.3086, 0.7304, 0.6455], ["H", "2i", 0.3615, 0.0724, 0.162], ["H", "2i", 0.42, 0.7289, 0.25], ["H", "2i", 0.429, 0.5936, 0.088], ["H", "2i", 0.4492, 0.7731, 0.9596], ["H", "2i", 0.449, 0.0829, 0.5976], ["H", "2i", 0.4947, 0.5826, 0.6018], ["H", "2i", 0.4776, 0.3434, 0.2574], ["O", "2i", 0.2641, 0.8042, 0.4308], ["O", "2i", 0.2862, 0.2738, 0.9508], ["O", "2i", 0.2979, 0.8106, 0.9186], ["N", "2i", 0.0531, 0.9049, 0.1055], ["N", "2i", 0.0516, 0.5492, 0.7857], ["N", "2i", 0.2565, 0.6609, 0.2682], ["N", "2i", 0.2661, 0.5251, 0.1007], ["N", "2i", 0.2812, 0.017, 0.6106], ["N", "2i", 0.2883, 0.1481, 0.7814], ["F", "2i", 0.1757, 0.1488, 0.3561]], "relaxed_in": "r²SCAN+rVV10", "starting_structure": "a measured one from the Crystallography Open Database"}, "values": {"band_gap_eV": 4.05, "gap_type": "indirect", "valence_top_at": "zone-boundary point k = (0.5, 0, 0)", "conduction_bottom_at": "zone-boundary point k = (−0.5, 0.5, 0.5)", "least_direct_gap_eV": 4.1, "least_direct_gap_at": "near k = (0.47, −0.31, 0.12)", "band_gap_with_spin_orbit_eV": 4.05}, "ground_state": {"method": "r²SCAN+rVV10", "program": "dft", "energy_above_hull_meV_per_atom": 142, "band_gap_eV": 3.24, "magnetic_order": "none"}, "notes_on_the_results": {"notes": ["Spin–orbit coupling doesn't change the gap in r²SCAN on this structure, and so is taken not to change HSE06's.", "The remaining notes are on the crystal's structure and ground state.", "Its volume ends 6% smaller than in the measured structure from which it began. The calculation leaves out thermal and zero-point expansion."]}, "run_times": {"this_property": ["HSE06 single point with band energies (64 atoms, 12 k-points, bands at 5 k-points): 38 s on 16 vCPUs (Intel Xeon).", "r²SCAN single point, 2 runs (64 atoms): 20 s (20 k-points) and 49 s (84 k-points) on 16 vCPUs (Intel Xeon).", "r²SCAN single point with band energies, 2 runs (64 atoms, 20 k-points): 17 s (bands at 67 k-points) and 41 s (bands at 99 k-points) on 16 vCPUs.", "r²SCAN+SOC single point with band energies (64 atoms, 20 k-points, with a search for the band edges over many further k-points): 53 s on 16 vCPUs (Intel Xeon).", "Together these used 58 vCPU-minutes.", "Of these, the runs added for a study of the band edges with spin–orbit coupling (methods run: r²SCAN, r²SCAN+SOC) used 48 vCPU-minutes.", "A calculation may also rest on runs that weren't added for it."]}}